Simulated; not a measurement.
{"formula": "FeGa3", "space_group": "P4_2/mnm", "property": "an insulator's band gap by Slater's half-occupation idea, a semilocal stand-in for GW", "method": {"name": "the DFT-1/2 method, starting from the crystal as relaxed in r²SCAN", "program": "VASP 6.6.1; Quantum ESPRESSO 7.5 for the free atoms' tabulated potentials", "run_in": "PBEsol-1/2", "in_general": "Ferreira, Marques and Teles's method (2008) adds to PBEsol the change in an atom's potential on losing half an electron, cut off to give the widest gap. It is self-consistent, without spin–orbit coupling. Quantum ESPRESSO's atomic code gives that change in the potential, and VASP the levels. Our own scripts trim the change, add it to the PAW data, choose the shells and radii, and find the band edges.", "caveats": ["Its base functional and its rule for d shells were kept here partly because the alternatives overshot measured gaps further, and this crystal may have been among those compared."]}, "caution": "Some of these results are doubtful; see the notes after them.", "values": {"band_gap_in_PBEsol-1/2_in_eV": 0.92, "excess_of_the_least_direct_gap_over_the_band_gap_in_PBEsol-1/2_in_eV": 0.2}, "structure": {"cell": {"a": 6.185, "c": 6.495}, "sites": [["Fe", "4f", 0.157, 0.157, 0], ["Ga", "4c", 0, 0.5, 0], ["Ga", "8j", 0.3447, 0.3447, 0.2637]], "relaxed_in": "r²SCAN", "starting_structure": "a measured one from the Crystallography Open Database"}, "notes_on_the_results": {"notes": ["Band gap in PBEsol-1/2, by VASP, on the structure that r²SCAN gave: 0.92 eV, indirect, from A to a point near k = (0.22, 0.22, 0.01). The least direct gap is 1.12 eV, at a point near k = (0.25, 0.25, 0.14). Here k is in the reciprocal axes of the conventional cell.", "In plain PBEsol, the valence top's projection on the atoms' orbitals is 67% Fe d and 18% Ga p. Ga 4p came to hold a quarter of it once another shell had been corrected. Half an electron was taken from Fe 3d. A quarter of an electron was taken from Ga 4p, since its atoms are bonded to corrected atoms and share the hole with them.", "The radii were scanned on a coarser k-mesh, where plain PBEsol gives a gap of 0.43 eV. With Fe 3d's potential cut off at 2.30 and 2.69 Å, the gap is 0.89 and 0.96 eV, against 0.60 without it, so 2.69 Å was taken, though that is the largest radius that was tried. With Ga 4p's potential cut off at 1.78, 2.08 and 2.44 Å, the gap is 0.92, 0.96 and 0.92 eV, against 0.82 without it, so 2.08 Å was taken.", "With the correction, the projection is 59% Fe d and 22% Ga p at the valence top, and 85% Fe d and 13% Ga p at the conduction bottom. Both edges have much Fe d in them. The correction lowers all of a shell's orbitals alike, so the method is unreliable for such a gap.", "Band gap in r²SCAN itself, by our DFT code in the ground state: 0.61 eV, indirect, from A to a point near k = (0, 0, 0.39)."], "on_the_method": {"caveats": ["With the correction, the projection is 59% Fe d and 22% Ga p at the valence top, and 85% Fe d and 13% Ga p at the conduction bottom. Both edges have much Fe d in them. The correction lowers all of a shell's orbitals alike, so the method is unreliable for such a gap."]}}, "run_times": {"this_calculation": ["VASP, PBEsol-1/2 ground state and band-edge search, with the coarser runs that choose the correction (16 atoms, 5×5×5 k-mesh): 20 min on 16 vCPUs (Intel Xeon)."]}}